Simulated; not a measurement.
{"formula": "La2Te4SeS", "space_group": "Amm2", "property": "band gap", "method": {"name": "HSE06, without phonons or spin–orbit coupling, but for the values that name the coupling", "program": "dft", "known_error": "In our tests HSE06 closed several narrow gaps, of up to 0.3 eV, and an optical one of 0.75 eV. A zero can also be false where the real crystal has a lower symmetry."}, "notes": ["The calculation keeps the crystal's symmetry, so it could miss a gap that needs orbitals or charges to order, or atoms to pair."], "values": {"band_gap_eV": 0.0, "band_gap_with_spin_orbit_eV": 0.0}, "structure": {"cell": {"a": 4.322, "b": 4.261, "c": 25.44}, "sites": [["La", "2a", 0, 0, 0], ["La", "2b", 0.5, 0, 0.3594], ["Te", "2a", 0, 0, 0.2528], ["Te", "2a", 0, 0, 0.6054], ["Te", "2b", 0.5, 0, 0.1054], ["Te", "2b", 0.5, 0, 0.7529], ["Se", "2a", 0, 0, 0.8829], ["S", "2b", 0.5, 0, 0.4749]], "relaxed_in": "r²SCAN+rVV10", "starting_structure": "a calculated one from the Open Quantum Materials Database"}, "ground_state": {"method": "r²SCAN+rVV10", "program": "dft", "energy_above_hull_meV_per_atom": 5, "band_gap_eV": 0.0, "band_gap_with_spin_orbit_eV": 0.0, "magnetic_order": "none"}, "notes_on_the_results": {"notes": ["When HSE06 is made self-consistent with spin–orbit coupling, there is still no gap."]}, "run_times": {"this_property": ["HSE06 single point with band energies (8 atoms, 100 k-points, bands at 9 k-points): 6.8 min on 16 vCPUs (AMD EPYC).", "r²SCAN+SOC single point with band energies (8 atoms, 120 k-points, with a search for the band edges over many further k-points): 26 s on 16 vCPUs (AMD EPYC).", "HSE06+SOC single point with band energies (8 atoms, 100 k-points, bands at 4 k-points): 22 min on 32 vCPUs (AMD EPYC).", "r²SCAN single point, 2 runs (8 atoms): 15 s (60 k-points) and 48 s (480 k-points) on 4 vCPUs (AMD EPYC).", "r²SCAN single point with band energies (8 atoms, 243 k-points, bands at 179 k-points): 20 s on 16 vCPUs (AMD EPYC).", "Together these used 14 vCPU-hours."]}}